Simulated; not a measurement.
{"formula": "BaCuO2", "space_group": "Cmcm", "property": "altermagnetism and spin splitting", "method": {"name": "r²SCAN", "program": "dft", "known_error": "Its classing of a given order agreed with a second analysis for all 137 antiferromagnets in our tests, so it is as sure as the calculated order and structure."}, "notes": ["These values belong to the calculated collinear order, which may well not be the real one, and another order would have others.", "The remaining notes are on the crystal's structure and ground state.", "r²SCAN can choose the wrong magnetic order, or give one to a crystal that really has none."], "caution": "The crystal's structure or ground state is in some doubt; see the notes after the results.", "structure": {"cell": {"a": 3.963, "b": 16.542, "c": 4.019}, "sites": [["Ba", "4c", 0, 0.1643, 0.25], ["Cu", "4c", 0, 0.4391, 0.25], ["O", "4c", 0, 0.3249, 0.25], ["O", "4c", 0, 0.5524, 0.25]], "relaxed_in": "r²SCAN", "starting_structure": "a calculated one from the Materials Project"}, "values": {"is_altermagnet": false, "largest_spin_moment_within_a_sphere_μB": 0.47}, "ground_state": {"method": "r²SCAN", "program": "dft", "energy_above_hull_meV_per_atom": 0, "magnetic_order": "antiferromagnetic"}, "notes_on_the_results": {"notes": ["In the calculated order, spins are opposed in half of the Cu–Cu pairs at 2.85 Å and in none at 3.96 Å. The real crystal's pattern can be another.", "It isn't an altermagnet, since a translation takes one spin's atoms to the other's, which makes the two spins' bands the same at every k-point. None of the orders that were searched is one.", "The remaining notes are on the crystal's structure and ground state.", "Without a U, the gap in r²SCAN of a compound with moments on an open d shell can be several times too narrow."]}}